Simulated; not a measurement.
{"material": "amorphous Si₆₅N₃₀O₅ at 2.504 g/cm³", "nominal_atomic_percent": {"N": 30.0, "O": 5.0, "Si": 65.0}, "how_its_cells_were_made": "Learned potentials (NEPs) cooled 6 melts of about 100 atoms (starting temperature 3100 to 3600 K) at 5.5 to 23 K/ps, at the stated density. Of several coolings of each, the amorphous one of lowest energy was annealed by the learned potential PET-MAD. The amorphous ones were 6 from NEP89. VASP, in r²SCAN+rVV10 without spin, then relaxed each glass's atoms at 0 K. Springs hindered gas molecules from forming while it was hot. The density is an input. So fast a quench leaves far more dangling bonds than a real film has, and the composition may really crystallise or unmix.", "cells": 6, "density": {"method": "It's an input.", "g_per_cm3": 2.5}, "pressure": {"method": "The static pressure at that density, in r²SCAN+rVV10 by our DFT code.", "known_error": "It was within 1.5 GPa of VASP's in 19 films. It depends on the quench, and isn't a prediction of a deposited film's stress.", "gpa": -1.9}, "thermal_conductivity": {"method": "Calculated by the harmonic theory of Allen and Feldman, in r²SCAN+rVV10 without spin, by our plane-wave PAW DFT code. That relaxed each cell's atoms again at its volume, to 0.003 eV/Å, and found its force constants by perturbation theory, at 500 eV and the k-point (¼, ¼, ¼). They were interpolated to 4×4×4 wavevectors, with the long-ranged forces of the Born charges. Those forces are left out in cells 2, 3, 4 and 6, and the levels there are smeared by 0.05 eV. A mode's diffusivity sums its couplings to the others by the heat flux, and we gave that sum's delta function a Gaussian's standard deviation of 1.3 to 1.4 meV, which is four spacings of the lower half of the modes. The modes have Bose–Einstein statistics, and the structure is frozen at every temperature. Anharmonicity, the long free paths of sound waves, any electrons' heat and a film's interfaces are left out.", "known_error": "It failed its check, and can read far too low. For 17 films of silicon nitride, silicon and carbon at room temperature, it gave a median 0.7 of the measured value, and 0.4 to 1.0 for eight in ten. It told them apart no better than one constant does. Hydrogenated silicon came out at a third of the measured value, and a bulk diamond-like carbon at under a tenth. Three carbon films read 0.8 to 1.5 at room temperature, and 0.4 to 0.9 at 100 K.", "numerical_tests": "In tests on ten networks' cells, more k-points moved the value at 300 K by 1% or less, and the Born charges' forces by up to 3%. Twice the atoms raised silicon's by 11%. VASP's force constants, with our own sum, agreed within about 1% in one cell.", "cautions": ["Some of these results are doubtful; see the notes after them."], "at_300_k_w_per_m_k": 0.845, "its_standard_error_over_the_cells": 0.01, "by_cell_at_300_k_w_per_m_k": {"1": 0.897, "2": 0.828, "3": 0.836, "4": 0.845, "5": 0.839, "6": 0.825}, "thermal_diffusivity_at_300_k_mm2_per_s": 0.47, "by_temperature_w_per_m_k": {"100 K": 0.418, "150 K": 0.601, "200 K": 0.718, "250 K": 0.794, "300 K": 0.845, "400 K": 0.906, "500 K": 0.939, "600 K": 0.959}, "notes_on_the_results": {"cautions": ["In every cell, halving or doubling the Gaussian changes the value at 100 K by 12 to 17%.", "Cell 2: Its response to a field was very uneven, or off by over 10% by the program's estimate, so it was run again without the field."]}}, "minimum_thermal_conductivity": {"method": "Cahill and Pohl's formula, for comparison, with the speeds of sound from Voigt's averages of VASP's r²SCAN+rVV10 elastic constants. For those a learned potential proposed how the ions follow a strain.", "known_error": "For 17 films, the value at 300 K was a median 0.75 of the measured one, and 0.55 to 1.5 for eight in ten. It told them apart no better than one constant does.", "longitudinal_and_transverse_speeds_km_per_s": [8.3, 4.89], "at_300_k_w_per_m_k": 1.3, "at_high_temperature_w_per_m_k": 1.6}, "thermodynamics": {"method": "Our harmonic sums over the same r²SCAN+rVV10 modes of our DFT code, at constant volume.", "known_error": "They weren't checked against measurements. They leave out anharmonicity, expansion, the glass transition and the configurational entropy.", "heat_capacity_j_per_g_k": {"100 K": 0.233, "150 K": 0.396, "200 K": 0.531, "250 K": 0.636, "300 K": 0.719, "400 K": 0.832, "500 K": 0.902, "600 K": 0.947}, "vibrational_entropy_at_300_k_j_per_k_and_mole_of_atoms": 14.7, "zero_point_energy_mev_per_atom": 86.5}, "vibrations": {"method": "Our sums over the same harmonic r²SCAN+rVV10 modes and Allen–Feldman diffusivities of our DFT code, with the cells pooled. A participation ratio is 1 where all atoms share a mode's energy equally.", "known_error": "They weren't checked against measurements. In four cells of various glasses, VASP's wavenumbers agreed within about 5 cm⁻¹ (root mean square). So small a cell describes the lowest band poorly, and overstates a localised mode's participation ratio.", "columns": ["per cent of the modes", "their mean diffusivity in mm²/s", "per cent of the conductivity at 300 K", "their mean participation ratio at Γ", "per cent of the infrared intensity at Γ, by the Born charges of cells 1 and 5"], "by_wavenumber_per_cm": {"0 to 100": [2.4, 1.76, 13.5, 0.24, 0.1], "100 to 200": [14.5, 0.678, 29.9, 0.41, 0.8], "200 to 300": [14.7, 0.595, 24.7, 0.5, 1.1], "300 to 400": [16.5, 0.438, 18.3, 0.47, 2.6], "400 to 500": [15.8, 0.252, 8.8, 0.38, 6.1], "500 to 600": [8.5, 0.155, 2.4, 0.25, 4.6], "600 to 700": [5.6, 0.109, 1.0, 0.2, 3.4], "700 to 800": [5.0, 0.044, 0.2, 0.09, 17.6], "800 to 900": [8.0, 0.084, 0.6, 0.13, 38.4], "900 to 1000": [6.3, 0.095, 0.4, 0.13, 18.4], "1000 to 1100": [2.4, 0.052, 0.1, 0.07, 6.0], "1100 to 1200": [0.2, 0.005, 0.0, 0.03, 0.2], "1200 to 1300": [0.1, 0.003, 0.0, 0.02, 0.7]}}, "run_times": ["r²SCAN+rVV10 relaxation, perturbation theory with a field and Allen–Feldman sums in our DFT code, 3 runs (100 atoms): 652 to 834 s each on 16 vCPUs (AMD EPYC).", "r²SCAN+rVV10 relaxation, perturbation theory and Allen–Feldman sums in our DFT code, 4 runs (100 atoms): 394 to 653 s each on 16 vCPUs (AMD EPYC)."]}